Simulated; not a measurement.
{"formula": "SrPdSn2Ge", "space_group": "I4mm", "property": "electric field gradients and quadrupole couplings", "method": {"name": "r²SCAN", "program": "our DFT code", "known_error": "In our tests on 74 crystals, 83 quadrupole couplings of various elements lay typically 10% from the measured ones, and within 25% four times in five, though small ones can be far off."}, "notes": ["The gradients are for atoms at rest. Vzz is the tensor's principal value of largest size. A coupling is the size of eQVzz/h, for the isotope's tabulated quadrupole moment Q (Stone, IAEA, INDC(NDS)-0833, 2021).", "Spin–orbit coupling is left out, which can move the gradients at and beside Sn. In our tests it moved some heavy elements' by next to nothing, and Bi's in Bi₂Se₃ by over half.", "The gradient at Pd is what is left of large parts that cancel. In our repeats of gradients over 0.3 × 10²¹ V/m² that passed our other checks, our DFT code's and VASP's sizes differed by over a quarter at 3 of 36 sites of Pd and 12 of 55 of Pt."], "caution": "Some of these results are doubtful; see the notes after them.", "values": {"sites": {"Sr": {"Vzz_1e21_V_per_m2": 1.91, "asymmetry": 0.0, "isotope": "87Sr", "quadrupole_coupling_size_MHz": 14.1, "highest_NQR_line_MHz": 2.35}, "Pd": {"Vzz_1e21_V_per_m2": -3.24, "asymmetry": 0.0, "isotope": "105Pd", "quadrupole_coupling_size_MHz": 51.7, "highest_NQR_line_MHz": 15.5}, "Sn": {"Vzz_1e21_V_per_m2": 17.3, "asymmetry": 0.37}, "Ge": {"Vzz_1e21_V_per_m2": -7.76, "asymmetry": 0.0, "Vzz_axis": "along c (towards a neighbouring Pd)", "isotope": "73Ge", "quadrupole_coupling_size_MHz": 36.8, "highest_NQR_line_MHz": 6.13}}}, "structure": {"cell": {"a": 4.694, "c": 11.005}, "sites": [["Sr", "2a", 0, 0, 0], ["Pd", "2a", 0, 0, 0.3633], ["Sn", "4b", 0, 0.5, 0.2445], ["Ge", "2a", 0, 0, 0.586]], "relaxed_in": "r²SCAN", "starting_structure": "a calculated one from the Open Quantum Materials Database"}, "ground_state": {"method": "r²SCAN", "program": "our DFT code", "energy_above_hull_meV_per_atom": 0, "magnetic_order": "none"}, "notes_on_the_results": {"notes": ["By Löwdin's projections, Ge's p orbital along the axis of Vzz holds 1.01 electrons, and the two across it 0.91 each on average. These counts move charge from anions to cations, so they compare only between sites with like neighbours, and to about 0.03 electron. In our tests an imbalance of under 0.2 electron followed the gradient poorly.", "At Sr, Pd and Sn, a coarser mesh of k-points may change the gradient by up to a quarter, or by 0.04 × 10²¹ V/m² where it is small."]}, "run_times": {"this_property": ["Our DFT code, r²SCAN single point with electric field gradients (5 atoms, 3,888 k-points): 20 s on 16 vCPUs (AMD EPYC).", "Our DFT code, r²SCAN single point with electric field gradients (5 atoms, 1,600 k-points): 30 s on 4 vCPUs (AMD EPYC).", "Our DFT code, r²SCAN single point (5 atoms, 864 k-points): 30 s on 4 vCPUs (AMD EPYC).", "Together these used 9.3 vCPU-minutes."]}}